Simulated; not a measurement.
{"formula": "Ca2Au3In5", "space_group": "Cmc2_1", "property": "electric field gradients and quadrupole couplings", "method": {"name": "r²SCAN", "program": "dft", "known_error": "These runs use's own PAW data, which differ from the ground state's."}, "notes": ["The gradients are for atoms at rest. Vzz is the tensor's principal value of largest size. A coupling is the size of eQVzz/h, for the isotope's tabulated quadrupole moment Q (Stone, IAEA, INDC(NDS)-0833, 2021). A site's number counts its element's sites in the structure's order.", "Spin–orbit coupling is left out, which can move the gradients at and beside Au and In. In our tests it moved some heavy elements' by next to nothing, and Bi's in Bi₂Se₃ by over half."], "caution": "Some of these results are doubtful; see the notes after them.", "values": {"sites": {"Ca1": {"Vzz_1e21_V_per_m2": 0.82, "asymmetry": 0.37, "isotope": "43Ca", "quadrupole_coupling_size_MHz": 0.814, "highest_NQR_line_MHz": 0.172}, "Ca2": {"Vzz_1e21_V_per_m2": 1.92, "asymmetry": 0.34, "isotope": "43Ca", "quadrupole_coupling_size_MHz": 1.89, "highest_NQR_line_MHz": 0.4}, "Au1": {"Vzz_1e21_V_per_m2": 19.5, "asymmetry": 0.12, "Vzz_axis": "at 89° to its shortest bond (to In)", "isotope": "197Au", "quadrupole_coupling_size_MHz": 257, "highest_NQR_line_MHz": 129}, "Au2": {"Vzz_1e21_V_per_m2": -6.33, "asymmetry": 0.08, "Vzz_axis": "along a", "isotope": "197Au", "quadrupole_coupling_size_MHz": 83.7, "highest_NQR_line_MHz": 41.9}, "Au3": {"Vzz_1e21_V_per_m2": 8.81, "asymmetry": 0.67, "Vzz_axis": "at 83° to its shortest bond (to In)", "isotope": "197Au", "quadrupole_coupling_size_MHz": 117, "highest_NQR_line_MHz": 62.5}, "In1": {"Vzz_1e21_V_per_m2": 11.1, "asymmetry": 0.89, "isotope": "115In", "quadrupole_coupling_size_MHz": 208, "highest_NQR_line_MHz": 32.3}, "In2": {"Vzz_1e21_V_per_m2": 4.46, "asymmetry": 0.8, "isotope": "115In", "quadrupole_coupling_size_MHz": 83.2, "highest_NQR_line_MHz": 13.1}, "In3": {"Vzz_1e21_V_per_m2": -6.65, "asymmetry": 0.4, "isotope": "115In", "quadrupole_coupling_size_MHz": 124, "highest_NQR_line_MHz": 20.4}, "In4": {"Vzz_1e21_V_per_m2": -8.45, "asymmetry": 0.48, "isotope": "115In", "quadrupole_coupling_size_MHz": 158, "highest_NQR_line_MHz": 25.8}, "In5": {"Vzz_1e21_V_per_m2": 7.14, "asymmetry": 0.49, "isotope": "115In", "quadrupole_coupling_size_MHz": 133, "highest_NQR_line_MHz": 21.8}}}, "structure": {"cell": {"a": 4.584, "b": 27.099, "c": 7.482}, "sites": [["Ca", "4a", 0, 0.0202, 0], ["Ca", "4a", 0, 0.3235, 0.0708], ["Au", "4a", 0, 0.11, 0.7533], ["Au", "4a", 0, 0.2735, 0.574], ["Au", "4a", 0, 0.4553, 0.7853], ["In", "4a", 0, 0.0997, 0.3652], ["In", "4a", 0, 0.2063, 0.2779], ["In", "4a", 0, 0.2074, 0.867], ["In", "4a", 0, 0.3781, 0.5186], ["In", "4a", 0, 0.4464, 0.1705]], "relaxed_in": "r²SCAN", "starting_structure": "a calculated one from the Alexandria database"}, "ground_state": {"method": "r²SCAN", "program": "dft", "energy_above_hull_meV_per_atom": 0, "magnetic_order": "none"}, "notes_on_the_results": {"notes": ["At Au3, a coarser mesh of k-points changes the gradient by 6%.", "By Löwdin's projections in the DFT code, Au1's d orbitals hold 9.63 electrons, and dxy + dx²−y² − (dxz + dyz)/2 − dz² is −0.02, with z along the axis of Vzz; Au2's d orbitals hold 9.60 electrons, and dxy + dx²−y² − (dxz + dyz)/2 − dz² is +0.03, with z along the axis of Vzz; Au3's d orbitals hold 9.63 electrons, and dxy + dx²−y² − (dxz + dyz)/2 − dz² is 0.00, with z along the axis of Vzz. These counts move charge from anions to cations, so they compare only between sites with like neighbours, and to about 0.03 electron. A positive imbalance makes Vzz more positive, but uneven p orbitals, which aren't counted, often outweigh it.", "The gradient at Au1, Au2 and Au3 is less sure than the known error says. Those of linear gold(I) were 11 to 38% too small, and those of square-planar gold(III) up to 1.9 mm/s off, most of all where the measured one is near zero.", "At Ca1, Ca2, In1, In2, In3, In4 and In5, a coarser mesh of k-points may change the gradient by up to a quarter, or by 0.04 × 10²¹ V/m² where it is small.", "Where the asymmetry is near 1, Vzz's sign and axis say little."]}, "run_times": {"this_property": ["r²SCAN single point with electric field gradients (20 atoms, 450 k-points): 1.9 min on 16 vCPUs (Intel Xeon).", "r²SCAN single point with electric field gradients on a coarser k-mesh as a check (20 atoms, 288 k-points): 1.8 min on 4 vCPUs (Intel Xeon).", "r²SCAN single point (20 atoms, 288 k-points): 81 s on 16 vCPUs (Intel Xeon).", "Together these used 60 vCPU-minutes."]}}